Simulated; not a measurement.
{"formula": "Ca5Si2O8(CO3)", "space_group": "P2_1/c", "property": "point defect", "of": {"defect": "Li on Ca's site", "site": ["Ca", "4e", 0.3262, 0.0082, 0.1333]}, "method": {"name": "r²SCAN supercell at one k-point, searched from several starting structures in PBEsol, corrected for its size, and set against HSE06's band edges", "program": "VASP 6.6.1, with our DFT code for the band edges and the permittivity, and pydefect 0.10.1 for the correction", "known_error": "Twenty-four acceptors' levels were 0.26 eV from measured ones on average, and mostly too deep, and localised holes were up to 0.8 eV too deep; formation energies were 0.5 eV off for Schottky and Frenkel pairs, nearly all in halides, and a like calculation of neutral oxygen vacancies was 0.8 eV off."}, "notes": ["The remaining notes are on the crystal's structure and ground state.", "The gap in r²SCAN is typically 20 to 30% too narrow, by our tests."], "caution": "Some of these results are doubtful; see the notes after them.", "values": {"host_band_gap_eV": 6.39, "stable_charges": [0, -1], "further_charges_may_be_stable": true, "transition_levels": [{"charges": "0/-1", "above_valence_band_eV": 1.15, "below_conduction_band_eV": 5.25, "kind": "hole localised at the defect"}], "formation_energy_with_fermi_level_at_valence_band_top_eV": {"0": 1.69, "-1": 2.84}, "formation_energy_with_fermi_level_in_mid_gap_eV": -0.36, "growth_for_these_energies": {"favours_the_defect": "most", "chemical_potentials_from_elements_at_0_K_eV": {"Li": -2.89, "Ca": -5.8}, "in_equilibrium_with": ["O₂ gas at 1000 K and 1 bar", "solid CaCO₃ from the Materials Project", "solid Li₂SiO₃ from the Materials Project"]}, "unpaired_electrons": {"0": 1, "-1": 0}, "capture_of_a_carrier": {"charge_before": 0, "captures": "electron", "zero_phonon_line_eV": 5.24, "relaxation_energy_eV": 1.34, "mean_phonon_energy_meV": 73, "huang_rhys_factor": 18.4, "classical_barrier_to_nonradiative_capture_eV": 2.84, "emission_peak_if_radiative_eV": 3.9, "emission_width_at_300_K_eV": 0.78}}, "structure": {"cell": {"a": 14.145, "b": 6.687, "c": 10.456, "beta": 101.35}, "sites": [["Ca", "4e", 0.0445, 0.0608, 0.2602], ["Ca", "4e", 0.111, 0.7418, 0.0323], ["Ca", "4e", 0.3262, 0.0082, 0.1333], ["Ca", "4e", 0.3308, 0.0086, 0.5458], ["Ca", "4e", 0.4264, 0.6599, 0.3595], ["Si", "4e", 0.1044, 0.2497, 0.0266], ["Si", "4e", 0.4434, 0.223, 0.3666], ["C", "4e", 0.2196, 0.6994, 0.3114], ["O", "4e", 0.0305, 0.1617, 0.8991], ["O", "4e", 0.0337, 0.1523, 0.6162], ["O", "4e", 0.1288, 0.7181, 0.2924], ["O", "4e", 0.1653, 0.0686, 0.1095], ["O", "4e", 0.17, 0.0766, 0.4769], ["O", "4e", 0.2638, 0.6974, 0.2141], ["O", "4e", 0.2703, 0.688, 0.4289], ["O", "4e", 0.3887, 0.1667, 0.7349], ["O", "4e", 0.4031, 0.505, 0.8607], ["O", "4e", 0.418, 0.1641, 0.9948], ["O", "4e", 0.4406, 0.7415, 0.1265]], "relaxed_in": "r²SCAN", "starting_structure": "a measured one from the Crystallography Open Database"}, "ground_state": {"method": "r²SCAN", "program": "our DFT code", "energy_above_hull_meV_per_atom": 0, "magnetic_order": "none"}, "notes_on_the_results": {"notes": ["Charges from +1 to −1 were calculated, in a supercell of 152 atoms whose images lie 12.4 Å apart. There, at one mean-value k-point, away from Γ, VASP relaxed twelve defect structures with PBEsol, and then, with r²SCAN, the best at each charge that the defect held. A relaxation stops, often at its first step in the second functional, once it is predicted to gain under 4 meV more in the first or 8 meV in the second, and that gain is counted. One that runs out of steps may have up to 50 meV left. The size correction (after Kumagai and Oba) uses a static permittivity of 8.6 to 11.8 by axis. Of three sites it is on the one that is lowest at a charge of −1, by 0.47 and 0.61 eV in PBEsol. Its other charges were started only there, and on another site its levels may differ. Of the five sites that Ca has, only three were calculated.", "Aligned by the mean electrostatic potential, HSE06's valence-band top lies 0.78 eV below r²SCAN's, and its conduction-band bottom 0.29 eV above r²SCAN's, whose gap is 5.32 eV with the supercell's settings. Unless it is said below, a deep level stays put while those edges move, so its depth changes by that edge's shift.", "At the level (0/−1) the hole is localised on a single O (one with 2 Ca and 1 Si neighbours). Its energy is taken from the orbital that it empties, in the distorted cell with that orbital filled, since r²SCAN would spread it out, and moves with the valence-band top from r²SCAN to HSE06. It isn't known whether the defect can turn positive, since no starting structure put a second hole into the first one's distortion.", "At a charge of −1, it has 3 O at 1.90 to 2.10 Å, where Ca had 7 O at 2.28 to 2.50 Å (of which 4 O are now 2.81 to 3.09 Å away), and lies 0.7 Å off the site. At a charge of 0 the defect has the localised hole. 74% of its orbital is on one O, with 14% on another O nearby. The first O's bond to Si, of 1.60 Å, lengthens by 0.06 Å, and its 2 bonds to Ca, of 2.21 to 2.35 Å, lengthen by between 0.10 and 0.13 Å. Farther out, one Li at 2.81 Å moves most, by 0.23 Å.", "At a charge of 0 the defect can capture an electron from the conduction-band bottom, which frees 5.24 eV. The atoms then move, by 2.7 amu^½ Å in mass-weighted distance, and give 1.34 eV to phonons, so the emission peaks at 3.90 eV. Of that relaxation, 0.37 eV is the correction for the cell's size, mostly for the ions' polarisation beyond it. The motion and its forces are only those within the cell. By the forces that set off that motion, the phonons' mean energy is 73 meV, and so the Huang–Rhys factor is 18. That makes the band 0.74 eV wide at half its height in the cold, and 0.78 eV at 300 K. The two states' parabolas cross 2.8 eV up, which is the classical barrier to capture without light. Any error in HSE06's gap passes into these energies. Stiff modes rule the phonons' mean energy, so the Huang–Rhys factor is a lower bound. The electron is taken from its band's edge, though by this method it first traps itself in this crystal, by 1.96 eV, which would lower the zero-phonon line by as much. In our tests in GaN, this method's emission peaks were 0.15 to 0.9 eV too low.", "By this method a hole also traps itself in the perfect crystal, by 0.97 eV, so no more than the rest of its depth binds it to the defect.", "With the Fermi level at the valence-band top, the formation energy is 3.31 eV at a charge of +1. By these runs that charge is never stable, and in a larger cell the defect may not keep it.", "O₂ is taken as no richer than at 1000 K and 1 bar, and all else is at 0 K. With the Fermi level less than 3.55 eV below the conduction-band bottom its energy is below zero, so it would form until it had pushed the Fermi level back.", "Only the nearest neighbours are listed, so longer bonds may be left out. HSE06 often makes so wide a gap too narrow, by a few tenths of an eV or, in the widest, by over 2 eV, so levels may lie further from one edge or both than is given, and one just inside the true gap may be missed. The edges' error also passes into the formation energies of charged states, and of those with a shallow or localised carrier."]}, "run_times": {"this_property": ["Our DFT code, r²SCAN single point (76 atoms, 12 k-points): 11 s on 16 vCPUs (AMD EPYC).", "Our DFT code, HSE06 single point with band energies (76 atoms, 9 k-points, bands at 1 k-point): 6.3 min on 32 vCPUs (AMD EPYC).", "Our DFT code, r²SCAN single point with band energies (76 atoms, 30 k-points, bands at 4 k-points): 28 s on 16 vCPUs (AMD EPYC).", "Our DFT code, r²SCAN DFPT Γ-point phonons, permittivity and Born charges with their ground state (76 atoms, 12 k-points, further k-points of its own for the field's response): 6.1 min on 16 vCPUs (AMD EPYC).", "pydefect, finite-size charge corrections, 21 runs: 2 to 6 s each on 4 vCPUs (AMD EPYC), summing to 69 s.", "Its runs, timed or not, include those on the perfect crystal, and any on an element, but not those behind its hull of competing phases."]}}